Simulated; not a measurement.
{"formula": "WFeRhIr", "space_group": "I-4m2", "property": "Mössbauer parameters", "of": {"nucleus": "193Ir"}, "method": {"name": "r²SCAN", "program": "dft", "known_error": "These runs use the DFT code's usual PAW data, as the ground state did."}, "notes": ["The hyperfine field rests on the calculated magnetic order, leaves out its orbital and dipolar parts, which can be as large, and isn't given as a value. It has hardly been tested at this nucleus, and may be several times off.", "Spin–orbit coupling is left out, which can move the gradients at and beside W and Ir. In our tests it moved some heavy elements' by next to nothing, and Bi's in Bi₂Se₃ by over half.", "The gradients are those of the magnetic state, whose order, uneven filling of the orbitals or slight distortion can give a site a gradient or an asymmetry that the structure's symmetry forbids.", "The remaining notes are on the crystal's structure and ground state.", "r²SCAN puts the magnetic metals Cr, Fe and Co too low in energy beside many of their compounds, so one that has been made can seem unstable, most of all where that element is among its competing phases.", "r²SCAN can give a metal moments that are too large, or that the real one lacks, and can choose the wrong order."], "structure": {"cell": {"a": 3.869, "c": 7.442}, "sites": [["W", "2a", 0, 0, 0], ["Fe", "2b", 0, 0, 0.5], ["Rh", "2c", 0, 0.5, 0.25], ["Ir", "2d", 0, 0.5, 0.75]], "relaxed_in": "r²SCAN", "starting_structure": "a calculated one from the Alexandria database"}, "values": {"sites": {"Ir": {"isomer_shift_mm_per_s": 1.06, "quadrupole_splitting_mm_per_s": 0.16, "Vzz_1e21_V_per_m2": 1.01, "asymmetry": 0, "Vzz_axis": "along c", "contact_hyperfine_field_T": null}}}, "ground_state": {"method": "r²SCAN", "program": "dft", "energy_above_hull_meV_per_atom": 47, "magnetic_order": "ferromagnetic"}, "notes_on_the_results": {"notes": ["The parameters are for atoms at rest. Velocities are for the γ ray of 73 keV. The splitting has the sign of eQVzz, for the ground level's tabulated quadrupole moment Q of +751 mb (Stone, IAEA, INDC(NDS)-0833, 2021).", "At Ir the calculation gives a contact hyperfine field of −29.4 T, counted as positive along the crystal's net spin moment.", "By Löwdin's projections in the DFT code, Ir's d orbitals hold 7.94 electrons, and dxy + dx²−y² − (dxz + dyz)/2 − dz² is +0.02, with z along the axis of Vzz. These counts move charge from anions to cations, so they compare only between sites with like neighbours, and to about 0.03 electron. A positive imbalance makes Vzz more positive, but uneven p orbitals, which aren't counted, often outweigh it.", "The isomer shift is against Ir metal, from the density at the nucleus by a straight line that is fitted to the measured shifts of 7 sites. So few sites make the known error itself unsure, and five of them are complex ions, which we calculated in salts of our own choice."]}, "run_times": {"this_property": ["r²SCAN single point with electric field gradients (4 atoms, 18,000 k-points, spin-polarised): 2.5 min on 16 vCPUs (Intel Xeon).", "r²SCAN single point with electric field gradients on a coarser k-mesh as a check (4 atoms, 6,615 k-points, spin-polarised): 2.2 min on 4 vCPUs (Intel Xeon).", "r²SCAN single point (4 atoms, 3,888 k-points, spin-polarised): 2.6 min on 4 vCPUs (AMD EPYC).", "Together these used 59 vCPU-minutes."]}}